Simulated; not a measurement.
{"property": "charge levels of a point defect", "host": "monoclinic ZrO₂", "formula": "ZrO2", "space_group": "P2_1/c", "defect": "N on a site of O", "symbol": "N_O", "method": "The defects' values and the gaps are calculated by DFT, and not measured. The main ones are the hybrid HSE06's, with PBE0's and r²SCAN's beside them where those were obtained. The program is the DFT code, a plane-wave PAW code, at 420 eV, with one mean-value k-point in each supercell. In every functional the cell is held at r²SCAN's lattice, and the host's sites and the distances between them are r²SCAN's. At each charge r²SCAN relaxed many starts in the small cell (sites, bonds made or broken, spins and random moves), and the best of those in the main cell. HSE06 then relaxed the best few at the charges that might be stable, with further starts where a carrier might settle on one atom. PBE0, whose gap is wider, relaxed HSE06's lowest states again. Charged cells have Kumagai and Oba's correction (Phys. Rev. B 89, 195205), by our own code, with the static permittivity. Band edges are the perfect crystal's in the same functional, a hybrid's from a coarse mesh plus r²SCAN's change to a fine one, and they aren't shifted to the measured gap. As a check of the size, r²SCAN's lowest structures were relaxed again in the large cell. There is no spin–orbit coupling, dispersion term or vibrational energy. Each run's spin is collinear and fixed. Open shells with no net spin were tried only on dangling bonds in a covalent crystal, or where some moments had turned over by themselves. Holes on separate anions were mostly tried only with parallel spins, so their net spin is undecided.", "known_error": "Against 60 measured levels of pairs, most of them in Si and none a deep one in an oxide, this method's HSE06 missed by 0.09 eV on average and by at most 0.42, so close levels or spins may be in the wrong order, and 14 of the 60 came out metastable or at or beyond a band's edge. Against 18 measured binding energies HSE06 missed by 0.21 eV on average and by at most 0.74, nearly always binding too strongly. Other functionals' values weren't checked against measurements. Levels in wide-gap oxides and nitrides are probably less sure, since they move with the share of exact exchange. The large cell moved about 95% of r²SCAN's levels and bindings by 0.09 eV or less, though it tends to move a layered host's further. Searching 61 defects again, with three times the random moves, found a lower state in HSE06 for 5 of them, by 0.2 to 0.5 eV, and at 7 of 183 stable charges.", "definitions": "Each charge has the lowest sites, shape and spin that were found for it, so a level may join states on unlike sites. Levels are thermodynamic. Stable charges, structures and unlabelled values are HSE06's. A level at or just beyond an edge is of a localised state, and may lie inside the real gap, above all where HSE06's is too narrow. Another functional's values are for the same charges, from its own valence band, and may lie outside its own gap. They're left out where no such state was obtained in it, or its lowest isn't counted. A state isn't counted if a carrier has over 30% of its weight spread on the far half of the atoms, so shallow, hydrogen-like levels are missing, and such a donor or acceptor shows as charged across the gap. Nor is one in which the host breaks down at an extreme charge, by joining its anions with more holes than the parts bring or by further atoms leaving their sites, though most that have a milder charge's shape do count, as do most pairs with v_O at +2. Such states weren't searched in full. A state's energy is its cell's less the perfect cell's, with its electrons exchanged at the valence band's top and no reservoir for its atoms. Its nearest atoms are in Å from its middle. An atom's moment is the spin in its share of the cell, which can be a neighbour's dangling bond's. A small v is a vacancy.", "band_gap_eV": {"HSE06": 5.21, "PBE0": 5.97, "r2SCAN": 4.16}, "stable_charges_in_HSE06": [5, 4, 2, -1], "charge_transition_levels": [{"transition": "(+5/+4)", "above_valence_band_eV": {"HSE06": 0.85, "PBE0": 1.22, "r2SCAN": 0.12, "r2SCAN_in_the_large_cell": 0.12}, "below_conduction_band_in_HSE06_eV": 4.36}, {"transition": "(+4/+2)", "above_valence_band_eV": {"HSE06": 1.48, "PBE0": 1.86, "r2SCAN": 0.67, "r2SCAN_in_the_large_cell": 0.66}, "below_conduction_band_in_HSE06_eV": 3.73}, {"transition": "(+2/-1)", "above_valence_band_eV": {"HSE06": 1.81, "PBE0": 2.2, "r2SCAN": 1.06, "r2SCAN_in_the_large_cell": 1.06}, "below_conduction_band_in_HSE06_eV": 3.4}], "levels_of_metastable_charges_between": [{"transition": "(+4/+3)", "above_valence_band_eV": {"HSE06": 1.65, "PBE0": 2.02, "r2SCAN": 0.79, "r2SCAN_in_the_large_cell": 0.78}, "below_conduction_band_in_HSE06_eV": 3.56}, {"transition": "(+3/+2)", "above_valence_band_eV": {"HSE06": 1.32, "PBE0": 1.7, "r2SCAN": 0.56, "r2SCAN_in_the_large_cell": 0.54}, "below_conduction_band_in_HSE06_eV": 3.89}, {"transition": "(+2/+1)", "above_valence_band_eV": {"HSE06": 1.93, "PBE0": 2.33, "r2SCAN": 1.24, "r2SCAN_in_the_large_cell": 1.23}, "below_conduction_band_in_HSE06_eV": 3.27}, {"transition": "(+1/0)", "above_valence_band_eV": {"HSE06": 1.98, "PBE0": 2.35, "r2SCAN": 1.06, "r2SCAN_in_the_large_cell": 1.08}, "below_conduction_band_in_HSE06_eV": 3.22}, {"transition": "(0/-1)", "above_valence_band_eV": {"HSE06": 1.52, "PBE0": 1.91, "r2SCAN": 0.86, "r2SCAN_in_the_large_cell": 0.87}, "below_conduction_band_in_HSE06_eV": 3.69}], "states": [{"method": "HSE06", "charge": 5, "stable_for_fermi_levels_eV": [0.0, 0.85], "net_spin_μB": 0, "structure": "One N lies between the sites, with 2 O at 1.23 to 1.25 Å and 2 Zr at 2.48 to 2.75 Å. A 3-fold site of O is empty, 2.21 Å from the N. Of the host's other atoms, these have drawn apart: Zr–O from 2.16 to 2.87 Å.", "energy_eV": {"HSE06": 178.68}, "of_which_Kumagai_Oba_correction_eV": 2.069, "nearest_atoms": ["N -0.07 0.93 0.59", "O -0.34 0.03 1.38", "O -0.67 1.99 0.87", "O 2.10 -0.52 0.21", "Zr 1.38 0.77 -1.41", "Zr -1.88 -2.12 -0.92", "Zr 0.97 -1.87 1.37", "O -0.86 -2.52 0.92", "O 0.38 -0.28 -2.91", "O -0.41 1.80 -1.68", "O 2.03 2.16 0.10", "O -0.43 -3.37 -1.62", "Zr -2.48 0.98 1.89", "O 1.45 2.15 2.71", "O -2.35 -0.56 -2.22", "O 1.92 -3.17 0.11"], "next_state_found": {"method": "HSE06", "higher_by_eV": {"HSE06": 0.27}, "net_spin_μB": 0, "structure": "One N lies between the sites, with 2 O at 1.22 to 1.24 Å and 1 Zr at 2.23 Å. One O lies between the sites, with 1 N at 1.24 Å, 4 O at 2.13 to 2.67 Å and 2 Zr at 2.35 to 2.43 Å. A 3-fold site of O is empty, 1.45 Å from the N and 1.94 Å from the O. A 3-fold site of O is empty, 2.32 Å from the N and 1.09 Å from the O. The two empty sites are 2.80 Å apart. Those two atoms are 1.24 Å apart. Of the host's other atoms, these have drawn apart: O–Zr from 2.07 to 2.74 Å."}}, {"method": "HSE06", "charge": 4, "stable_for_fermi_levels_eV": [0.85, 1.48], "net_spin_μB": 1, "structure": "One N lies between the sites, with 2 O at 1.33 to 1.35 Å and 2 Zr at 2.43 to 2.61 Å. A 3-fold site of O is empty, 2.15 Å from the N. Its largest moments, in μB, are 0.64 on N, 0.17 on O and 0.12 on O.", "energy_eV": {"HSE06": 179.528}, "of_which_Kumagai_Oba_correction_eV": 1.314, "nearest_atoms": ["N -0.09 0.90 0.58", "O -0.28 0.10 1.63", "O -0.63 2.10 0.88", "O 2.15 -0.48 0.25", "Zr 1.37 0.81 -1.36", "Zr -1.85 -2.08 -0.91", "Zr 0.97 -1.78 1.41", "O -0.83 -2.49 0.92", "O 0.38 -0.24 -2.88", "O -0.36 1.89 -1.72", "O 2.07 2.19 0.10", "Zr -2.37 1.02 1.85", "O -0.42 -3.34 -1.61", "O -2.33 -0.53 -2.22", "O 1.51 2.18 2.72", "O 1.93 -3.12 0.13"], "next_state_found": {"method": "HSE06", "higher_by_eV": {"HSE06": 0.15}, "net_spin_μB": 1, "structure": "One N lies between the sites, with 2 O at 1.33 to 1.34 Å and 3 Zr at 2.31 to 2.79 Å. A 3-fold site of O is empty, 2.14 Å from the N. Its largest moments, in μB, are 0.60 on N, 0.16 on O and 0.14 on O."}}, {"method": "HSE06", "charge": 3, "stable_for_fermi_levels_eV": null, "net_spin_μB": 0, "structure": "One O lies between the sites, with 1 N at 1.43 Å, 2 Zr at 2.22 to 2.25 Å and 5 O at 2.35 to 2.81 Å. One N lies 0.92 Å from a 3-fold site of O, with 2 O at 1.43 to 1.44 Å and 3 Zr at 2.22 to 2.71 Å. A 3-fold site of O is empty, 1.05 Å from the O and 2.46 Å from the N. Those two atoms are 1.43 Å apart.", "energy_eV": {"HSE06": 181.173}, "of_which_Kumagai_Oba_correction_eV": 0.691}, {"method": "HSE06", "charge": 2, "stable_for_fermi_levels_eV": [1.48, 1.81], "net_spin_μB": 1, "structure": "One N lies 0.90 Å from a 3-fold site of O, with 1 O at 1.37 Å and 2 Zr at 2.15 to 2.26 Å. Its largest moments, in μB, are 0.77 on N and 0.13 on O.", "energy_eV": {"HSE06": 182.49}, "of_which_Kumagai_Oba_correction_eV": 0.324, "nearest_atoms": ["N 0.00 0.00 0.00", "O 0.16 -0.41 -1.29", "Zr 1.35 -1.66 0.21", "Zr -1.84 1.21 0.53", "O -2.47 -0.34 -0.80", "O -0.47 -2.58 -0.13", "O -0.54 2.67 -0.13", "O 2.18 -0.44 1.82", "O 2.73 -0.37 -0.84"], "next_state_found": {"method": "HSE06", "higher_by_eV": {"HSE06": 0.23}, "net_spin_μB": 1, "structure": "One N lies 0.75 Å from a 3-fold site of O, with 1 O at 1.35 Å and 3 Zr at 2.14 to 2.79 Å. Its largest moments, in μB, are 0.70 on N and 0.19 on O."}}, {"method": "HSE06", "charge": 1, "stable_for_fermi_levels_eV": null, "net_spin_μB": 0, "structure": "One N lies 0.57 Å from a 3-fold site of O, with 1 O at 1.48 Å and 3 Zr at 2.16 to 2.20 Å. Of the host's other atoms, these have drawn apart: Zr–O from 2.16 to 3.10 Å.", "energy_eV": {"HSE06": 184.424}, "of_which_Kumagai_Oba_correction_eV": 0.083}, {"method": "HSE06", "charge": 0, "stable_for_fermi_levels_eV": null, "net_spin_μB": 1, "structure": "One N lies on a 3-fold site of O, with 3 Zr at 2.12 to 2.20 Å and 2 O at 2.60 to 2.63 Å. Its largest moments, in μB, are 0.85 on N.", "energy_eV": {"HSE06": 186.409}, "of_which_Kumagai_Oba_correction_eV": 0}, {"method": "HSE06", "charge": -1, "stable_for_fermi_levels_eV": [1.81, 5.21], "net_spin_μB": 0, "structure": "One N lies on a 4-fold site of O, with 4 Zr at 2.12 to 2.19 Å and 4 O at 2.58 to 2.72 Å.", "energy_eV": {"HSE06": 187.927}, "of_which_Kumagai_Oba_correction_eV": 0.074, "nearest_atoms": ["N 0.00 0.00 0.00", "Zr -1.52 -1.09 0.98", "Zr 0.66 1.46 1.39", "Zr -1.10 1.02 -1.59", "Zr 1.07 -1.51 -1.17", "O -2.39 -0.42 -0.89", "O -0.46 2.60 -0.23", "O 0.45 -0.07 -2.66", "O -0.43 -0.07 2.69", "O -0.46 -2.72 -0.21", "O 2.41 0.37 1.74"]}], "search": {"charges_tried": [-3, -2, -1, 0, 1, 2, 3, 4, 5, 6, 7], "r2SCAN_relaxations_in_the_small_cell": 739, "r2SCAN_relaxations_in_the_main_cell": 68, "HSE06_relaxations": 45}, "host_crystal": {"lattice": "relaxed in r²SCAN", "primitive_cell_Å": ["5.1540 0.0000 -0.0098", "0.0000 5.2256 0.0000", "-0.8618 0.0000 5.2606"], "atoms_Å": ["Zr 0.9036 0.2201 1.5249", "Zr 3.3885 5.0055 3.7259", "Zr 3.8195 2.8328 1.0956", "Zr 0.4727 2.3927 4.1552", "O -0.1904 3.8812 2.7459", "O 4.4826 1.3444 2.5049", "O 4.0516 1.2684 5.1352", "O 0.2405 3.9572 0.1156", "O 1.6574 0.8734 3.4432", "O 2.6348 4.3522 1.8076", "O 2.2039 3.4861 4.4379", "O 2.0883 1.7394 0.8129"], "static_permittivity_in_r2SCAN_xx_yy_zz": [22.5, 21.0, 16.8], "supercells": {"small": {"atoms": 72, "nearest_image_Å": 9.6}, "main": {"atoms": 144, "nearest_image_Å": 12.5, "matrix": [[-1, -2, -1], [1, -2, 1], [-2, 1, 1]], "k_point": [0.23, -0.23, 0.208]}, "large": {"atoms": 288, "nearest_image_Å": 16}}}, "notes_on_the_results": {"notes_with_values_in_HSE06_unless_they_name_another_method": ["In HSE06 the host traps a hole by itself, 0.17 eV from the band's edge, so a further one that a defect holds no more than 0.05 eV deeper isn't counted."]}, "run_times": ["search of many r²SCAN relaxations, four at a time, in the small cell, 11 runs (72 atoms): 812 to 2,099 s each on 16 vCPUs (AMD EPYC).", "r²SCAN relaxation, in the main cell, 69 runs: 39 to 259 s each on 8 vCPUs (AMD EPYC).", "HSE06 band edges, in the primitive cell (12 atoms): 15 s on 32 vCPUs (AMD EPYC).", "r²SCAN band edges, in the primitive cell, 2 runs (12 atoms): 4 to 33 s each on 32 vCPUs (AMD EPYC).", "HSE06 relaxation, in the main cell, 46 runs: 6 to 24 s each on one H100.", "r²SCAN relaxation, in the large cell, 9 runs: 4 to 22 s each on one H100.", "PBE0 relaxation, in the main cell, 9 runs: 5 to 16 s each on one H100.", "PBE0 band edges, in the primitive cell (12 atoms): 13 s on 32 vCPUs (AMD EPYC)."]}